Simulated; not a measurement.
{"series": "Capture at the levels of Si_Hf–Sr_Hf in monoclinic HfO₂", "what_changes": "the charge", "about": "These values are gathered from the members' own records, and the series may have further members that aren't given here. A pair of members is compared in the methods that have both. The methods disagree on it if two put it in opposite orders, each by more than any stated margin, and it's otherwise too close to tell if one is within that margin. Signs are counted likewise. A percentage is null where the mean size is within the margin. Agreement between methods doesn't show that they're right.", "quantities": [{"quantity": "the level above the valence band, in eV", "methods_and_checks": ["DFT, in supercells of 120 to 224 sites, with the screened hybrid HSE06, r²SCAN with 1/ε∞ of exact exchange (DD-r²SCAN), the middle-range hybrid HISS and plain r²SCAN. Each has its own band edges and its own curves, along the line between the two charges' minima. A small v is a vacancy. HSE06's levels passed their lab check, missing 55 measured ones, mostly in Si, Ge and GaN, by 0.13 eV on average (10% of the gap), while HISS's and r²SCAN's failed it. HSE06's differences within a host missed by 0.14 eV, nearly their own mean size, its only three in oxides were about 0.4 eV too shallow, and no gate oxide or silicon nitride was checked."], "members": [{"member": "(+1/0)", "note": "Its own record has further notes. It's outside the gap in r²SCAN.", "HSE06": 0.52, "HISS": 1.02, "r²SCAN": -0.06}, {"member": "(0/-1)", "note": "-1 is never the stable charge. Its own record has further notes.", "HSE06": 1.77, "DD-r²SCAN": 2.06, "HISS": 2.4, "r²SCAN": 0.76}, {"member": "(-2/-3)", "note": "-3 is never the stable charge. Its own record has further notes. It's outside the gap in r²SCAN.", "HSE06": 5.51, "DD-r²SCAN": 5.93, "HISS": 6.19, "r²SCAN": 4.67}]}, {"quantity": "the mean of the two charges' relaxation energies, in eV", "methods_and_checks": ["DFT, in supercells of 120 to 224 sites, with the screened hybrid HSE06, r²SCAN with 1/ε∞ of exact exchange (DD-r²SCAN), the middle-range hybrid HISS and plain r²SCAN. Each has its own band edges and its own curves, along the line between the two charges' minima. A small v is a vacancy. These missed their lab check: 20 in HSE06, mostly in GaN, were too large by 0.17 eV on average (53% of their mean), as an offset and not a factor, though changes within a host were good to 28%."], "members": [{"member": "(+1/0)", "note": "Its own record has further notes. HSE06's, DD-r²SCAN's and r²SCAN's rest on an extended curve.", "HSE06": 1.2, "DD-r²SCAN": 1.3, "HISS": 1.38}, {"member": "(0/-1)", "note": "-1 is never the stable charge. Its own record has further notes. HSE06's, HISS's and r²SCAN's rest on an extended curve. In r²SCAN the relaxation energy of Si_Hf–Sr_Hf(0) is from a calculated point that the curves leave out, where the carrier has partly spread.", "HSE06": 3.25, "DD-r²SCAN": 3.4, "HISS": 3.77}, {"member": "(-2/-3)", "note": "-3 is never the stable charge. Its own record has further notes. HSE06's, DD-r²SCAN's, HISS's and r²SCAN's rest on an extended curve."}]}, {"quantity": "the classical barrier to capturing an electron, in eV, where the level is in the gap and the curves give one under 2.5", "methods_and_checks": ["DFT, in supercells of 120 to 224 sites, with the screened hybrid HSE06, r²SCAN with 1/ε∞ of exact exchange (DD-r²SCAN), the middle-range hybrid HISS and plain r²SCAN. Each has its own band edges and its own curves, along the line between the two charges' minima. A small v is a vacancy. These missed their lab check: half of 16 in HSE06 were 0.12 to 2.3 eV where the measured activation energy is under 0.09, so a high one doesn't show that the real capture is slow."], "members": [{"member": "(+1/0)", "note": "Its own record has further notes. HSE06's rests on an extended curve."}, {"member": "(0/-1)", "note": "-1 is never the stable charge. Its own record has further notes. HSE06's, DD-r²SCAN's and HISS's rest on an extended curve.", "HSE06": 0.0, "DD-r²SCAN": 0.0, "HISS": 0.01}, {"member": "(-2/-3)", "note": "-3 is never the stable charge. Its own record has further notes. HSE06's, DD-r²SCAN's and HISS's rest on an extended curve."}]}, {"quantity": "the classical barrier to capturing a hole, in eV, where the level is in the gap and the curves give one under 2.5", "methods_and_checks": ["DFT, in supercells of 120 to 224 sites, with the screened hybrid HSE06, r²SCAN with 1/ε∞ of exact exchange (DD-r²SCAN), the middle-range hybrid HISS and plain r²SCAN. Each has its own band edges and its own curves, along the line between the two charges' minima. A small v is a vacancy. These missed their lab check: half of 16 in HSE06 were 0.12 to 2.3 eV where the measured activation energy is under 0.09, so a high one doesn't show that the real capture is slow."], "members": [{"member": "(+1/0)", "note": "Its own record has further notes. HSE06's and DD-r²SCAN's rest on an extended curve.", "HSE06": 0.08, "DD-r²SCAN": 0.01, "HISS": 0.02}, {"member": "(0/-1)", "note": "-1 is never the stable charge. Its own record has further notes.", "DD-r²SCAN": 0.06, "HISS": 0.07}, {"member": "(-2/-3)", "note": "-3 is never the stable charge. Its own record has further notes. HSE06's is not found, as the level stops moving."}]}]}